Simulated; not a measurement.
{"formula": "KIBrF", "space_group": "R3m", "property": "orbital make-up of the electronic states", "method": {"name": "r²SCAN+rVV10, with Löwdin's projections of the states", "program": "our DFT code", "known_error": "In our tests on 61 crystals, our DFT code and VASP agreed within 0.05 eV on a centre and 1 point on a share nine times in ten, but another choice of orbitals often changes a share by 10 to 60% of itself, and typically moves a centre by 0.1 eV, or by 0.3 for an early metal's d and 0.7 for a metal's p."}, "notes": ["Our DFT code projects the states on free atoms' orbitals, made orthogonal by Löwdin's method, and our own script averages over energy, so counts and shares are approximate.", "A shell's centre is the mean energy of the middle 80% of its filled states, over all its element's atoms, and its marks are the means around their 10% and 90% points. Its count includes its share of the bonds, so a formally empty shell has one too.", "What a shell has below the lowest energy that is counted, as in the 2s bands of N, O and F, is left out, so its count can be short.", "Energies are from the valence-band top, and states are counted down to −12 eV, or −17 for K 3p. A shell may have gaps between its marks, so its centre is a mean and needn't be a level. Weight in a distant band can pull a mark far out, and the centre too.", "The shares of the highest filled and the lowest empty state are means over any states that are degenerate with them. Those within 0.3 eV can differ, since a flatter band nearby can outweigh that state.", "The rest of the states lies in shells that aren't named, such as most elements' outer s, or in no orbital, as between the atoms. Most metals' empty p shells aren't projected on, so their neighbours' counts and shares take in part of that weight.", "These states are calculated without spin–orbit coupling, which would split Br 4p and I 5p.", "The remaining notes are on the crystal's structure and ground state.", "The gap of a halide in r²SCAN+rVV10 is typically 25 to 35% too narrow, by our tests.", "With spin–orbit coupling a gap in r²SCAN+rVV10 is usually too narrow, so it needn't be nearer the real one than the gap without."], "structure": {"cell": {"a": 4.471, "c": 22.267}, "sites": [["K", "3a", 0, 0, 0], ["I", "3a", 0, 0, 0.4565], ["Br", "3a", 0, 0, 0.5739], ["F", "3a", 0, 0, 0.3566]], "relaxed_in": "r²SCAN+rVV10", "starting_structure": "a calculated one from the Open Quantum Materials Database"}, "values": {"filled_shells": {"K 3p": {"electrons_per_atom": 6.0, "centre_eV": -12.38, "lower_mark_eV": -12.5, "upper_mark_eV": -12.3}, "I 5p": {"electrons_per_atom": 4.6, "centre_eV": -1.59, "lower_mark_eV": -4.8, "upper_mark_eV": -0.2}, "Br 4p": {"electrons_per_atom": 5.4, "centre_eV": -2.06, "lower_mark_eV": -3.7, "upper_mark_eV": -0.6}, "F 2p": {"electrons_per_atom": 5.6, "centre_eV": -3.82, "lower_mark_eV": -5.3, "upper_mark_eV": -2.3}}, "shares_within_0.3_eV_of_the_valence_band_top_percent": {"I 5p": 72, "Br 4p": 23, "F 2p": 4, "the rest": 1}, "shares_within_0.3_eV_of_the_conduction_band_bottom_percent": {"I 5p": 47, "Br 4p": 18, "F 2p": 8, "the rest": 27}, "shares_of_the_highest_filled_state_percent": {"I 5p": 73, "Br 4p": 22, "F 2p": 5}, "shares_of_the_lowest_empty_state_percent": {"I 5p": 45, "Br 4p": 16, "F 2p": 7, "the rest": 32}}, "ground_state": {"method": "r²SCAN+rVV10", "program": "our DFT code", "energy_above_hull_meV_per_atom": 59, "magnetic_order": "none"}, "notes_on_the_results": {"notes": ["The highest energy at which K 3p holds most of the states is −12.28 eV, and the next band begins 0.30 eV above that."]}, "run_times": {"this_property": ["Our DFT code, r²SCAN+rVV10 single point with density of states (4 atoms, 7×7×7 k-mesh, 15×15×15 k-mesh for the density of states): 26 s on 16 vCPUs (Intel Xeon)."]}}